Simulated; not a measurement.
{"formula": "Sr6PtAg2", "space_group": "P2_1/c", "property": "orbital make-up of the electronic states", "method": {"name": "r²SCAN, with Löwdin's projections of the states", "program": "our DFT code", "known_error": "In our tests on 61 crystals, our DFT code and VASP agreed within 0.05 eV on a centre and 1 point on a share nine times in ten, but another choice of orbitals often changes a share by 10 to 60% of itself, and typically moves a centre by 0.1 eV, or by 0.3 for an early metal's d and 0.7 for a metal's p."}, "notes": ["Our DFT code projects the states on free atoms' orbitals, made orthogonal by Löwdin's method, and our own script averages over energy, so counts and shares are approximate.", "A shell's centre is the mean energy of the middle 80% of its filled states, over all its element's atoms, and its marks are the means around their 10% and 90% points. Its count includes its share of the bonds, so a formally empty shell has one too.", "Energies are from the Fermi level, and states are counted down to −12 eV. A shell may have gaps between its marks, so its centre is a mean and needn't be a level. Weight in a distant band can pull a mark far out, and the centre too.", "Densities of states are of both spins, and are converged to about 5%, except beside narrow peaks and in dips. Those at the Fermi level are averaged over about 0.1 eV, so beside a steep edge they take in its tail.", "The rest of the states lies in shells that aren't named, such as most elements' outer s, or in no orbital, as between the atoms. Most metals' empty p shells aren't projected on, so their neighbours' counts and shares take in part of that weight.", "The empty d shell of Sr is projected on for the shares, and not for the counts.", "The d shell of Sr is wide enough to take in part of the neighbours' states, so its weight at the Fermi level can be too high.", "These states are calculated without spin–orbit coupling, which would split Pt 5d."], "values": {"filled_shells": {"Pt 5d": {"electrons_per_atom": 9.6, "centre_eV": -3.17, "lower_mark_eV": -3.3, "upper_mark_eV": -3.0}, "Ag 4d": {"electrons_per_atom": 9.9, "centre_eV": -4.92, "lower_mark_eV": -5.0, "upper_mark_eV": -4.8}}, "states_at_the_fermi_level_per_eV_per_atom": 0.63, "mean_states_per_eV_per_atom_in_ranges_from_the_fermi_level": {"−1.5 to 0 eV": 0.51, "−0.3 to 0 eV": 0.53, "0 to 0.3 eV": 0.75, "0 to 1.5 eV": 1.06}, "shares_at_the_fermi_level_percent": {"Sr 4d": 63, "Pt 5d": 1, "Ag 4d": 1, "the rest": 35}, "states_at_the_fermi_level_per_eV_per_atom_of_its_element": {"Sr 4d": 0.59, "Pt 5d": 0.053, "Ag 4d": 0.019}}, "structure": {"cell": {"a": 7.507, "b": 8.434, "c": 13.438, "beta": 124.29}, "sites": [["Sr", "4e", 0.0965, 0.1875, 0.4348], ["Sr", "4e", 0.2619, 0.6718, 0.4349], ["Sr", "4e", 0.3905, 0.0401, 0.2468], ["Pt", "2a", 0, 0, 0], ["Ag", "4e", 0.1964, 0.1125, 0.747]], "relaxed_in": "r²SCAN", "starting_structure": "a calculated one from the Alexandria database"}, "ground_state": {"method": "r²SCAN", "program": "our DFT code", "energy_above_hull_meV_per_atom": 22, "magnetic_order": "none"}, "notes_on_the_results": {"notes": ["Within 1.5 eV of the Fermi level the density of states, per eV and atom and averaged over about 0.1 eV, is highest (1.46) at +1.40 eV. Within 1.5 eV of the Fermi level it is lowest (0.33) at the lower end of that range."]}, "run_times": {"this_property": ["Our DFT code, r²SCAN single point with density of states, 2 runs (18 atoms, 100 k-points, 432-point k-mesh for the density of states): 73 s to 2.1 min each on 16 vCPUs (AMD EPYC).", "Of these, the runs added for the analysis of the shells (methods run: r²SCAN) used 33 vCPU-minutes.", "Of these, the runs added for the analysis of the Fermi level (methods run: r²SCAN) used 19 vCPU-minutes.", "A calculation may also rest on runs that weren't added for it."]}}